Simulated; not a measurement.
{"formula": "CdAs2", "space_group": "I4_122", "property": "Bader charges", "method": {"name": "r²SCAN+rVV10, with Bader's analysis of the density", "program": "our DFT code", "known_error": "In our tests on over 100 crystals, our DFT code's and VASP's mean charges of an element differed by 0.01 e in the median, and by about 0.3 e at most, in perchlorates, where our DFT code's match a calculation with all the electrons."}, "notes": ["A Bader charge is not an oxidation state: in a salt it's usually smaller, and in an alloy it also counts how the atoms share the space.", "Our own script averages the atoms' charges, and gives any maximum of the density on a bond between two like atoms of a non-metal or metalloid to those atoms."], "caution": "The crystal's structure or ground state is in some doubt; see the notes after the results.", "values": {"mean_charges_e": {"Cd": 0.59, "As": -0.29}, "mean_basin_volumes_Å3": {"Cd": 22.6, "As": 26.0}}, "structure": {"cell": {"a": 7.98, "c": 4.693}, "sites": [["Cd", "4a", 0, 0, 0], ["As", "8f", 0.4397, 0.25, 0.125]], "relaxed_in": "r²SCAN+rVV10", "starting_structure": "a calculated one from the Materials Project"}, "ground_state": {"method": "r²SCAN+rVV10", "program": "our DFT code", "energy_above_hull_meV_per_atom": 0, "magnetic_order": "none"}, "notes_on_the_results": {"notes": ["The remaining notes are on the crystal's structure and ground state.", "At its size, the gap in r²SCAN+rVV10 is typically 20 to 40% too narrow, by our tests, and can be under half the real one."]}, "run_times": {"this_property": ["Our DFT code, r²SCAN+rVV10 single point with Bader charges (6 atoms, 256 k-points): 12 s on 4 vCPUs (AMD EPYC)."]}}